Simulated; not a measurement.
{"formula": "Sr2Zr7O16", "space_group": "R-3", "property": "barrier to an ion's migration", "of": {"ion": "O", "charge": -2, "mechanism": "vacancy", "path": "the easiest"}, "method": {"name": "r²SCAN in a supercell, on paths from nudged elastic bands in the learned potential PET-MAD", "program": "The DFT code, with UPET 0.3.1 and ASE 3.30 for the paths", "known_error": "For doubly charged ions in crystals without moments we have compared only four barriers with measurements, which plain r²SCAN missed by 0.1 to 0.3 eV, three of them too low."}, "notes": ["The barrier is the least energy, above the lowest form of one isolated vacancy, at which the hops that were found join into an endless path. The energy to make the vacancy, its binding to other defects, and zero-point motion are left out.", "The supercell has 100 atoms and repeats every 11.6 Å, with the crystal's lattice held. The vacancy is made by removing O²⁻, against a uniform background charge, so no polaron goes with it.", "The potential's own figures and the size corrections come from structures that the learned potential PET-MAD relaxed and DFT didn't. The potential was trained on r²SCAN, and has no notion of charge.", "Each energy has its own size correction, for the strain between the defect and its periodic copies, which the potential finds in a cell of 200 atoms.", "An element's sites are numbered in the order in which the structure lists them.", "The search follows a limited number of forms and hops, and can miss a lower path.", "Fixed settings of the search for hops, unless a run says otherwise: BFGS relaxes the defect's forms to 0.015 eV/Å or for 150 steps, whichever comes first. Each hop is first relaxed halfway along, in up to 5 of the roomiest ways past the atoms in between. Only hops that may bear on a barrier, and a few more, get a band, by one of those ways. Another way gets one only if its middle lies below that band's top, so a lower way can be missed. A band starts with 5 to 9 images between its ends, and has springs of 1 eV/Å² and the improved tangent. FIRE moves it to 0.3 eV/Å or for 25 steps, and then, with its top image climbing and looser limits for the others, to 0.04 eV/Å or for 80 steps. A band that passes a resting place is split there. A top image that hasn't settled is then moved on its own, by BFGS. A hop is given up if its ends relax to other places, if over 0.12 eV/Å is left on its top image, or if an atom jumps over 2.2 Å between images. In a larger cell BFGS relaxes each form and saddle to 0.01 eV/Å or for 110 steps, with a saddle kept from moving along its unstable mode, or along its band if none is found. It counts as lost there if its fastest atom's distance to one of its 4 nearest neighbours changes by over 0.3 Å. Any band still running 120 minutes into the search is stopped, and so is any relaxation at 180 minutes.", "Fixed settings of the denser bands in PET-MAD: up to 12 hops that still have no saddle, and may decide the easiest path or the barrier that was asked for, get such bands from two starts, and keep the lower. Those have 7 to 35 images between their ends, whatever number the run has set, and springs of 5 eV/Å². FIRE moves them whole for up to 250 steps, and only then do their top images climb, by BFGS. They are given up 220 minutes into the search, and in this potential the search's other two limits on time are 180 minutes longer than usual.", "Fixed settings of DFT's correction of a hop: it takes up to 10 quasi-Newton steps, which start from the potential's force constants and move no atom over 0.2 Å. They end once the next is predicted to change the energy by under 0.02 eV, or 0.06 after the last that is allowed, and that change is added. A saddle whose first forces reach 0.15 eV/Å (rms) is also tested by a step off it, if any step is left.", "The remaining notes are on the crystal's structure and ground state.", "The gap in r²SCAN is typically 20 to 30% too narrow, by our tests."], "structure": {"cell": {"a": 6.417, "c": 26.833}, "sites": [["Sr", "6c", 0, 0, 0.3335], ["Zr", "3a", 0, 0, 0], ["Zr", "18f", 0.0015, 0.3715, 0.885], ["O", "6c", 0, 0, 0.2367], ["O", "6c", 0, 0, 0.4283], ["O", "18f", 0.0057, 0.2802, 0.9577], ["O", "18f", 0.0135, 0.2898, 0.1367]], "relaxed_in": "r²SCAN", "starting_structure": "a calculated one from the Materials Project"}, "values": {"barrier_eV": 1.37, "path_crosses_the_crystal": "in the ab plane", "hops_calculated_in_DFT": [{"between": "O4 and O4", "length_Å": 2.6, "saddle_above_the_lowest_form_eV": 1.37}], "neighbours_of_the_moving_ion": {"at_the_limiting_saddle": "2 Zr at 2.01 Å and 4 O at 2.67 to 2.74 Å", "nearest_other_atom_there": "Zr at 3.07 Å", "nearest_Zr_there_had_they_not_moved": "1.83 Å", "nearest_Zr_when_it_is_on_its_lattice_site": "4 at 2.17 to 2.30 Å"}, "size_correction_in_the_barrier_eV": -0.06, "by_the_learned_potential_alone": {"barrier_eV": 1.32, "energies_along_the_limiting_hop_without_size_correction_eV": [0.79, 0.94, 1.22, 1.38, 1.28, 0.99, 0.81], "limiting_hop_bows_by_Å": 0.0}}, "ground_state": {"method": "r²SCAN", "program": "dft", "energy_above_hull_meV_per_atom": 0, "magnetic_order": "none"}, "notes_on_the_results": {"notes": ["As the potential relaxes it, without DFT, the vacancy is lowest at O2. It is 0.76 eV higher at O4, 1.02 eV higher at O3 and 1.30 eV higher at O1.", "The path also needs 1 other kind of hop, with a lower saddle, which this calculation left to the potential.", "On the potential's vacancy and saddle, r²SCAN found forces of 0.12 eV/Å (rms). Relaxing them in r²SCAN moved atoms by up to 0.03 Å. That took 1 step for the vacancy and 1 step for the saddle.", "Of 21 candidate hops, the potential has a finished band for 9. With no correction for the cell's size, it has the limiting hop's top at 1.38 eV. The lowest hops that this calculation left to the potential are one from O2 to O4, of 2.52 Å, with its top at 0.81 eV; one from O2 to O3, of 2.76 Å, at 1.51 eV; one from O4 to O1, of 2.61 Å, at 1.74 eV. Those with no finished band include one from O3 to O3, of 3.08 Å along ⟨1 −1 0⟩, whose roughly relaxed middle lies at 1.92 eV.", "Joining hops into one network in all three directions takes 2.22 eV, by a calculation that rests partly on structures which only the potential relaxed.", "In the supercell the potential has 1.38 eV for the saddle that limits its own easiest path, and on the same structures, with no atom moved, a second potential, PET-OMat, has 1.36 eV."]}, "run_times": {"this_property": ["The learned potential PET-MAD, relaxations and nudged elastic bands for a vacancy's hops, then single points of the smaller cell in PET-OMat (99 atoms, at least 9 paths, minima and saddles relaxed again with 199 atoms): 34 min on 16 vCPUs (AMD EPYC).", "The learned potential PET-MAD, finite-difference Hessian to precondition DFT's steps, 2 runs (99 atoms): 93 s to 1.7 min each on 4 vCPUs (Intel Xeon).", "r²SCAN single point, 4 runs (99 atoms, 1 k-point, charged cell): 31 to 77 s each on 4 vCPUs (Intel Xeon), summing to 3.6 min.", "Together these used 9.4 vCPU-hours."]}}